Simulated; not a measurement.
{"formula": "Hg2GeSiP4", "space_group": "I-4", "property": "effective masses", "method": {"name": "r²SCAN without spin–orbit coupling or phonons, as the bare bands' conductivity masses, averaged over each edge's carriers at 300 K", "program": "The DFT code and BoltzTraP2 26.3.1", "known_error": "In our tests against HSE06 with spin–orbit coupling, r²SCAN's mean masses were 8% off for the electrons of 12 semiconductors and 13% off for the holes of nine, which were mostly too light."}, "notes": ["A carrier's mass is the harmonic mean over directions.", "The distance to the next band is the least at one k-point, among the states within 0.1 eV of the edge."], "caution": "The crystal's structure or ground state is in some doubt; see the notes after the results.", "values": {"electron_mass_mₑ": 0.12, "electron_masses_by_direction_mₑ": {"in the ab plane": 0.12, "along c": 0.11}, "electron_density_of_states_mass_mₑ": 0.11, "effective_density_of_conduction_states_at_300_K_per_cm3": 9.6e+17, "conduction_bottom_at": "Γ", "distance_to_the_next_conduction_band_eV": 0.41, "hole_mass_mₑ": 0.35, "hole_masses_by_direction_mₑ": {"in the ab plane": 0.49, "along c": 0.22}, "hole_density_of_states_mass_mₑ": 0.38, "effective_density_of_valence_states_at_300_K_per_cm3": 6e+18, "valence_top_at": "Γ", "distance_to_the_next_valence_band_eV": 0.16}, "structure": {"cell": {"a": 5.691, "c": 10.749}, "sites": [["Hg", "2a", 0, 0, 0], ["Hg", "2c", 0, 0.5, 0.25], ["Ge", "2b", 0, 0, 0.5], ["Si", "2d", 0, 0.5, 0.75], ["P", "8g", 0.2124, 0.2562, 0.628]], "relaxed_in": "r²SCAN", "starting_structure": "a calculated one from the Open Quantum Materials Database"}, "ground_state": {"method": "r²SCAN", "program": "dft", "energy_above_hull_meV_per_atom": 4, "magnetic_order": "none"}, "notes_on_the_results": {"notes": ["The remaining notes are on the crystal's structure and ground state.", "Without spin–orbit coupling, a narrow gap in r²SCAN of a compound of Sb, Te, Hg or Tl can be too wide as well as too narrow."]}, "run_times": {"this_property": ["r²SCAN single point with band energies (8 atoms, 128 k-points, bands at 48 k-points): 10 s on 4 vCPUs (AMD EPYC).", "r²SCAN single point with band energies, 5 runs (8 atoms, 128 k-points): from 11 s (bands at 244 k-points) to 30 s (bands at 320 k-points) on 16 vCPUs (AMD EPYC), summing to 82 s.", "BoltzTraP2, band interpolation and Boltzmann transport (8 atoms, 4 bands, 771 irreducible k-points): 28 s on 4 vCPUs (AMD EPYC).", "Together these used 24 vCPU-minutes."]}}